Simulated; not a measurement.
{"formula": "SrNi5Si2", "space_group": "Immm", "property": "electric field gradients and quadrupole couplings", "method": {"name": "r²SCAN", "program": "our DFT code", "known_error": "In our tests on 74 crystals, 83 quadrupole couplings of various elements lay typically 10% from the measured ones, and within 25% four times in five, though small ones can be far off."}, "notes": ["The gradients are for atoms at rest. Vzz is the tensor's principal value of largest size. A coupling is the size of eQVzz/h, for the isotope's tabulated quadrupole moment Q (Stone, IAEA, INDC(NDS)-0833, 2021). A site's number counts its element's sites in the structure's order."], "caution": "Some of these results are doubtful; see the notes after them.", "structure": {"cell": {"a": 3.631, "b": 6.557, "c": 9.4}, "sites": [["Sr", "2a", 0, 0, 0], ["Ni", "2d", 0.5, 0, 0.5], ["Ni", "8l", 0, 0.1857, 0.3422], ["Si", "4j", 0.5, 0, 0.2635]], "relaxed_in": "r²SCAN", "starting_structure": "a calculated one from the Alexandria database"}, "values": {"sites": {"Sr": {"Vzz_1e21_V_per_m2": -1.28, "asymmetry": 0.77, "isotope": "87Sr", "quadrupole_coupling_size_MHz": 9.43, "highest_NQR_line_MHz": 1.49}, "Ni1": {"Vzz_1e21_V_per_m2": -0.88, "asymmetry": 0.29, "Vzz_axis": "along a", "isotope": "61Ni", "quadrupole_coupling_size_MHz": 3.43, "highest_NQR_line_MHz": 1.74}, "Ni2": {"Vzz_1e21_V_per_m2": -1.09, "asymmetry": 0.97, "isotope": "61Ni", "quadrupole_coupling_size_MHz": 4.28, "highest_NQR_line_MHz": 2.46}, "Si": {"Vzz_1e21_V_per_m2": 1.55, "asymmetry": 0.24}}}, "ground_state": {"method": "r²SCAN", "program": "our DFT code", "energy_above_hull_meV_per_atom": 79, "magnetic_order": "none"}, "notes_on_the_results": {"notes": ["By Löwdin's projections, Ni1's d orbitals hold 8.89 electrons, and dxy + dx²−y² − (dxz + dyz)/2 − dz² is −0.02, with z along the axis of Vzz; Ni2's d orbitals hold 8.90 electrons, and dxy + dx²−y² − (dxz + dyz)/2 − dz² is +0.09, with z along the axis of Vzz. These counts move charge from anions to cations, so they compare only between sites with like neighbours, and to about 0.03 electron. A positive imbalance makes Vzz more positive, but uneven p orbitals, which aren't counted, often outweigh it.", "The gradient at Ni1 and Ni2 is less sure than the known error says. In our repeats of gradients over 0.3 × 10²¹ V/m² that passed our other checks, our DFT code's and VASP's sizes differed by over a quarter at 17 of 48 sites of Ni and 12 of 44 of Ir, against 4% of all others.", "At Sr and Si, a coarser mesh of k-points may change the gradient by up to a quarter, or by 0.04 × 10²¹ V/m² where it is small.", "Where the asymmetry is near 1, Vzz's sign and axis say little."]}, "run_times": {"this_property": ["Our DFT code, r²SCAN single point with electric field gradients, 2 runs (8 atoms): 17 s (1,728 k-points) and 27 s (3,645 k-points) on 16 vCPUs (AMD EPYC).", "Our DFT code, r²SCAN single point (8 atoms, 864 k-points): 32 s on 4 vCPUs (AMD EPYC).", "Together these used 14 vCPU-minutes."]}}